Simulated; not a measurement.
{"conductor": "CoSi2 (fluorite)", "space_group": "Fm-3m (225)", "shape": "a free-standing (111) film with both faces ending in Si that, as cut, lies 1.53 Å above the next layer, of Si", "atoms_in_the_bare_cut's_repeat": "Co2Si6", "nominal_thickness_nm_at_r²SCAN's_lattice": 0.82, "series": ["The (111) films of CoSi2 (fluorite) with both faces ending in Si that, as cut, lies 1.53 Å above the next layer, of Si"], "about": "The ballistic conductance counts the channels that are open along the current, with the atoms at rest. It's the most that this perfect periodic structure could pass, with ideal contacts, and isn't a resistivity: a real line conducts far less once it's longer than a mean free path, and roughness can scatter its surface's states most.", "method": "Plane-wave PAW DFT in VASP, in r²SCAN, PBEsol and RPBE, at 450 eV, with the datasets Si and Co, about 15 Å of vacuum and no dipole correction. The structure is r²SCAN's, and in PBEsol and RPBE it's scaled evenly to that method's own bulk volume, without being relaxed again. The self-consistent run, which gives the work function, has a Gaussian smearing of 0.06 eV, and k-points that span 60 Å or more. In its fixed potential we took the bands and their slopes at 673 k-points in r²SCAN, on a mesh that is 4 times as fine near the Fermi level. Our own script then continued each level linearly across its cell of that mesh, found the chemical potential at 300 K, and averaged the number of open channels over the electrons' energies. The bulk's values are calculated likewise, along the same direction. The nominal thickness is that of a layer that holds the conductor's atoms at the bulk's mean volume for an atom. The excess energy is at 0 K, over as much of the bulk crystal as its atoms make, with the rest as diamond Si. That is a lower bound, as the conductor may form a richer compound before it can stand beside that element. 1 fΩ m² is 10⁻¹⁵ Ω m², and one quantum is 77.5 µS.", "structure_found_by": "It's a flat cut through the crystal. It keeps r²SCAN's bulk lattice along its plane, in the shortest repeat. PBEsol relaxed all its atoms, both as cut and from a shaken start with no symmetry. The shaken one ended no lower, to within 5 meV, so r²SCAN then relaxed the other. Longer repeats and other packings weren't searched, so it needn't be the lowest form, and a real film might reconstruct or break up. r²SCAN's relaxation has 0.1 eV of smearing, and k-points that span 40 Å or more. With those it also tried a start with parallel moments and one with mixed signs. No moment of 0.1 μB stayed that lowers the cell by 3 meV, so the final runs start with no spin.", "tests": "Our sums gave free electrons' exact conductance within 1% in one, two and three dimensions, but they can miscount at a node or a small gap, usually upwards, unless the mesh there is very fine. Several metals' bulk conductances are within about 1% of those that a second code, our DFT code, gave by another method, and CoSi's and CuAl2's within 3%. A finer mesh moved most tested bulks' by at most about 1%. In seven films, of Cu, Ru, Mo, NiAl, MoP, CoSi and NbAs, a cutoff of 600 eV, 5 Å more vacuum, denser k-points or a finer mesh for the bands moved r²SCAN's conductance by at most 1.1%, its excess energy by 0.4% and its work function by 0.03 eV (0.7%). ", "lab_check": "The conductance hasn't been checked against measurements. The work functions missed our check, on 24 clean faces of ten elements, in films of 1.5 nm or more, against Derry, Kern and Worth's recommended values (as arXiv:1902.07811 quotes them). On average r²SCAN's were 0.28 eV (5.9%) off, PBEsol's 0.20 eV (4.2%) and RPBE's 0.41 eV (8.7%), mostly too low, where our mark was 5%. Their changes between faces were 38 to 43% off, against a mark of 35%, though about 89% had the right sign.", "results": {"r²SCAN": {"ballistic_conductance_along": {"[10-1]": {"in_quanta_of_2e2_over_h_per_nm_of_width": 6.37, "per_area_of_the_cross_section_per_fOhm_m2": 0.604, "the_bulk's_per_fOhm_m2": 0.799, "over_the_bulk's": 0.756, "quanta_with_the_chemical_potential_shifted_by_eV": {"-0.2": 7.79, "-0.1": 6.96, "+0.1": 6.37, "+0.2": 7.01}, "conductivity_over_the_bulk's_if_all_states_had_one_lifetime": 0.708}, "[1-21]": {"in_quanta_of_2e2_over_h_per_nm_of_width": 6.66, "per_area_of_the_cross_section_per_fOhm_m2": 0.63, "the_bulk's_per_fOhm_m2": 0.812, "over_the_bulk's": 0.776, "quanta_with_the_chemical_potential_shifted_by_eV": {"-0.2": 8.11, "-0.1": 7.27, "+0.1": 6.6, "+0.2": 7.17}, "conductivity_over_the_bulk's_if_all_states_had_one_lifetime": 0.708}}, "density_of_states_at_the_chemical_potential_per_eV_and_atom_of_the_conductor": 0.244, "the_bulk's_density_of_states": 0.32, "work_function_eV": 5.82, "excess_energy_eV_per_atom": 0.386, "excess_energy_per_nominal_surface_J_m2": 2.03}, "PBEsol": {"lengths_scaled_by": 0.9999, "ballistic_conductance_along": {"[10-1]": {"in_quanta_of_2e2_over_h_per_nm_of_width": 6.63, "per_area_of_the_cross_section_per_fOhm_m2": 0.628, "the_bulk's_per_fOhm_m2": 0.804, "over_the_bulk's": 0.782, "quanta_with_the_chemical_potential_shifted_by_eV": {"-0.2": 8.11, "-0.1": 7.34, "+0.1": 7.02, "+0.2": 7.36}, "conductivity_over_the_bulk's_if_all_states_had_one_lifetime": 0.687}, "[1-21]": {"in_quanta_of_2e2_over_h_per_nm_of_width": 6.96, "per_area_of_the_cross_section_per_fOhm_m2": 0.66, "the_bulk's_per_fOhm_m2": 0.819, "over_the_bulk's": 0.805, "quanta_with_the_chemical_potential_shifted_by_eV": {"-0.2": 8.43, "-0.1": 7.67, "+0.1": 7.3, "+0.2": 7.59}, "conductivity_over_the_bulk's_if_all_states_had_one_lifetime": 0.687}}, "density_of_states_at_the_chemical_potential_per_eV_and_atom_of_the_conductor": 0.309, "the_bulk's_density_of_states": 0.337, "work_function_eV": 5.67, "excess_energy_eV_per_atom": 0.361, "excess_energy_per_nominal_surface_J_m2": 1.89}, "RPBE": {"lengths_scaled_by": 1.0134, "ballistic_conductance_along": {"[10-1]": {"in_quanta_of_2e2_over_h_per_nm_of_width": 6.33, "per_area_of_the_cross_section_per_fOhm_m2": 0.592, "the_bulk's_per_fOhm_m2": 0.783, "over_the_bulk's": 0.756, "quanta_with_the_chemical_potential_shifted_by_eV": {"-0.2": 8.01, "-0.1": 7.23, "+0.1": 6.36, "+0.2": 6.94}, "conductivity_over_the_bulk's_if_all_states_had_one_lifetime": 0.675}, "[1-21]": {"in_quanta_of_2e2_over_h_per_nm_of_width": 6.62, "per_area_of_the_cross_section_per_fOhm_m2": 0.619, "the_bulk's_per_fOhm_m2": 0.798, "over_the_bulk's": 0.775, "quanta_with_the_chemical_potential_shifted_by_eV": {"-0.2": 8.26, "-0.1": 7.5, "+0.1": 6.63, "+0.2": 7.17}, "conductivity_over_the_bulk's_if_all_states_had_one_lifetime": 0.675}}, "density_of_states_at_the_chemical_potential_per_eV_and_atom_of_the_conductor": 0.291, "the_bulk's_density_of_states": 0.354, "work_function_eV": 5.52, "excess_energy_eV_per_atom": 0.321, "excess_energy_per_nominal_surface_J_m2": 1.64}}, "agreement_on_the_conductance_per_area": {"[10-1]": {"range_across_methods_as_percent_of_their_mean": 6, "it_is": "below the bulk's in every method"}, "[1-21]": {"range_across_methods_as_percent_of_their_mean": 6, "it_is": "below the bulk's in every method"}}, "inside_the_film": {"about": "In r²SCAN. The shares of the conductance along [10-1] weigh each state by its projections on the atoms' spheres, which favour d orbitals.", "layers": 8, "spacings_of_the_top_layers_in_the_bulk_and_here_A": [[1.534, 1.447], [0.767, 0.834], [0.767, 0.89]], "percent_of_the_conductance_by_layer_from_the_top": [["Si", 7.1], ["Si", 5.5], ["Co", 34.8], ["Si", 2.7], ["Si", 2.7], ["Co", 34.8], ["Si", 5.5], ["Si", 7.1]]}, "structure_in_r²SCAN": {"repeat_A": [[3.757, 0.0, 0.0], [1.8785, 3.2536, 0.0]], "currents'_directions": {"[10-1]": [1.0, 0.0, 0.0], "[1-21]": [0.0, -1.0, 0.0]}, "atoms_A": [["Si", 1.878, 1.085, 7.471], ["Si", 3.757, 2.169, 8.919], ["Co", 1.878, 1.085, 9.752], ["Si", 0.0, 0.0, 10.642], ["Si", 1.878, 1.085, 12.058], ["Co", 0.0, 0.0, 12.948], ["Si", 3.757, 2.169, 13.781], ["Si", 0.0, 0.0, 15.229]]}, "run_times": ["r²SCAN relaxation of a bulk crystal, in VASP, 4 runs (2 to 3 atoms): 14 to 49 s each on 16 vCPUs (AMD EPYC, Intel Xeon).", "r²SCAN bands of a bulk crystal, in VASP (3 atoms): 301 s on 32 vCPUs (AMD EPYC).", "PBEsol relaxation of a bulk crystal, in VASP, 4 runs (2 to 3 atoms): 5 to 26 s each on 16 vCPUs (AMD EPYC, Intel Xeon).", "PBEsol bands of a bulk crystal, in VASP (3 atoms): 138 s on 32 vCPUs (AMD EPYC).", "RPBE relaxation of a bulk crystal, in VASP, 4 runs (2 to 3 atoms): 9 to 20 s each on 16 vCPUs (AMD EPYC, Intel Xeon).", "RPBE bands of a bulk crystal, in VASP (3 atoms): 169 s on 32 vCPUs (AMD EPYC).", "PBEsol relaxation of a film, in VASP, 2 runs (8 atoms): 109 to 267 s each on 16 vCPUs (AMD EPYC).", "r²SCAN relaxation of a film, in VASP (8 atoms): 220 s on 16 vCPUs (Intel Xeon).", "r²SCAN single point of a film, in VASP, 2 runs (8 atoms): 159 to 186 s each on 16 vCPUs (AMD EPYC, Intel Xeon).", "r²SCAN bands of a film, in VASP (8 atoms): 2,348 s on 16 vCPUs (AMD EPYC).", "r²SCAN single point of a bulk crystal, in VASP, 2 runs (2 to 3 atoms): 27 to 129 s each on 16 vCPUs (AMD EPYC).", "PBEsol bands of a film, in VASP (8 atoms): 1,033 s on 16 vCPUs (Intel Xeon).", "PBEsol single point of a bulk crystal, in VASP, 2 runs (2 to 3 atoms): 9 to 29 s each on 16 vCPUs (AMD EPYC, Intel Xeon).", "RPBE bands of a film, in VASP (8 atoms): 823 s on 16 vCPUs (Intel Xeon).", "RPBE single point of a bulk crystal, in VASP, 2 runs (2 to 3 atoms): 9 to 45 s each on 16 vCPUs (AMD EPYC)."]}